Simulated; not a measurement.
{"formula": "Y3BiS6", "space_group": "P2_1/m", "property": "large polarons", "method": {"name": "r²SCAN, by Fröhlich's model and Feynman's solution of it, from the band masses, the Born charges and the vibrations at Γ", "program": "dft", "known_error": "In our tests on six simple semiconductors and halides, the electrons' coupling lay within 20% of the value that follows from measurements in five (listed by Devreese, arXiv:cond-mat/0004497) and was half of it in CuCl (whose measured phonon we took from memory), and holes, edges of d or f bands and compounds of Pb, Bi or Po weren't tested."}, "notes": ["Spin–orbit coupling is left out. Where an edge is made of the levels of Bi, other than s levels, it can change that carrier's mass severalfold, and the other values change with the mass.", "Masses are in electron masses, at the polar phonons' energy from each band edge, and α is the Fröhlich coupling. The model leaves out short-range forces, which can trap a carrier whatever its α.", "Here k is in the reciprocal vectors of the cell that is given.", "The remaining notes are on the crystal's structure and ground state.", "Without spin–orbit coupling, the gap in r²SCAN of a compound of Pb, Bi or Po can be far wider than the real one, as it is in PbTe and Bi₂Te₃.", "With spin–orbit coupling a gap in r²SCAN is usually too narrow, so it needn't be nearer the real one than the gap without."], "caution": "Some of these results are doubtful; see the notes after them.", "structure": {"cell": {"a": 11.159, "b": 4.013, "c": 11.349, "beta": 108.99}, "sites": [["Y", "2e", 0.0684, 0.25, 0.1665], ["Y", "2e", 0.3387, 0.25, 0.9179], ["Y", "2e", 0.8288, 0.25, 0.5026], ["Bi", "2e", 0.472, 0.25, 0.3146], ["S", "2e", 0.0188, 0.25, 0.3855], ["S", "2e", 0.1027, 0.25, 0.9366], ["S", "2e", 0.3868, 0.25, 0.5341], ["S", "2e", 0.581, 0.25, 0.9098], ["S", "2e", 0.6949, 0.25, 0.2535], ["S", "2e", 0.7668, 0.25, 0.7218]], "relaxed_in": "r²SCAN", "starting_structure": "a calculated one from the Alexandria database"}, "values": {"electron_frohlich_coupling": null, "electron_polaron_binding_meV": null, "electron_polaron_mass_m_e": null, "hole_frohlich_coupling": null, "hole_polaron_binding_meV": null, "hole_polaron_mass_m_e": null, "mean_longitudinal_polar_phonon_meV": null}, "ground_state": {"method": "r²SCAN", "program": "dft", "energy_above_hull_meV_per_atom": 24, "magnetic_order": "none"}, "notes_on_the_results": {"notes": ["A polar vibration is so soft that the coupling depends on small errors in the forces. The lowest polar one lies at 9i cm⁻¹, and its kinetic energy is 64% Bi, 22% Y and 14% S. Adding (2.5 meV)² to the square of each vibration's energy changes the coupling by more than our limit of 8%.", "ε∞ is 7.45 and ε₀ is too large to be sure of, and 1/ε∞ − 1/ε₀, as a mean over directions, is 0.134. The longitudinal polar modes that screen most lie between 2 and 42 meV. One mean stands for them only roughly. Of all this, only ε∞ counts as a value.", "Electrons, at a point near k = (0.26, 0, −0.02): the conductivity mass is 0.79, and α uses ⟨√m⟩² = 1.6. Summed over the polar modes, α is 6.13, and with a mean phonon of 15 meV the length √(ħ/2mω) is 12.5 Å. The polaron is bound by 102 meV, and its mass is 14. With the band's anisotropy, the coupling is taken to add to the polaron's mass as α = 7.27 would in a round band. By direction and band, the masses run from about 0.49 to 30 or more, so one mass stands for them only roughly. The polaron's binding and mass are unsure, since so strongly coupled a carrier may well trap itself and hop, which a large polaron's model doesn't describe. None of these numbers for the electrons counts as a value, since they rest on that soft vibration, and since in some directions their band turns back short of the energy at which its mass is fitted, which can make the conductivity mass several times too light.", "Holes, at a point near k = (0.27, 0, −0.05): the conductivity mass is 1.0, and α uses ⟨√m⟩² = 1.0. Summed over the polar modes, α is 5.15, and with a mean phonon of 14 meV the length √(ħ/2mω) is 16.0 Å. The polaron is bound by 79.9 meV, and its mass is 4.9. None of these numbers for the holes counts as a value, since they rest on that soft vibration.", "The lowest vibration at Γ, at 9i cm⁻¹, is too near zero to tell whether the crystal would distort."]}, "run_times": {"this_property": ["r²SCAN DFPT Γ-point phonons, permittivity and Born charges with their ground state (20 atoms, 36 k-points, further k-points of its own for the field's response): 94 s on 16 vCPUs (Intel Xeon).", "r²SCAN DFPT Γ-point phonons with their ground state (20 atoms, 120 k-points): 7 s on one H100 GPU.", "r²SCAN single point with band energies, 3 runs (20 atoms, 20 k-points): from 9 s (bands at 6 k-points) to 2.9 min (bands at 196 k-points) on 4 vCPUs, summing to 4.8 min.", "Together these used 44 vCPU-minutes and 7 s of an H100."]}}